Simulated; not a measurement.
{"formula": "Sr3Pt7Ga2", "space_group": "R-3m", "property": "optical response and colour of a metal", "method": {"name": "r²SCAN", "program": "dft", "known_error": "In our tests on 21 metals, its reflectance near 633 nm missed the measured one by 4 percentage points in the median, but by 19 to 28 in copper, TiN and AuAl₂, and in an earlier test by 38 in VN."}, "notes": ["The spectrum is that of independent particles, without local fields or spin–orbit coupling. The free electrons' damping isn't calculated, but taken as 0.1 eV. The transitions between bands are smeared by 0.1 eV, and their lifetimes, which would smooth peaks and dips, are left out.", "A reflectance is a flat surface's at normal incidence, and the colour is that of its mirror reflection in daylight. They and ε are means over polarisations. The film is free-standing and has that mean ε, and the sunlight is AM1.5G. The sphere is far smaller than the wavelength, and a value for a range is a mean over photon energy.", "The lowest plasmon is taken as the first energy at which ε₁ rises through zero with an ε₂ under 2, or under 5 if that zero is sharp. The strongest peak of energy loss can lie far higher. Over 8 eV ε₁ often grazes zero, so the plasmon can be many eV wide, and another zero could have counted. Its energy hasn't been tested against measurement."], "structure": {"cell": {"a": 5.631, "c": 25.237}, "sites": [["Sr", "3a", 0, 0, 0], ["Sr", "6c", 0, 0, 0.1412], ["Pt", "3b", 0, 0, 0.5], ["Pt", "18h", 0.166, 0.834, 0.4104], ["Ga", "6c", 0, 0, 0.3326]], "relaxed_in": "r²SCAN", "starting_structure": "a guess, made by putting other elements into a structure that a learned potential had relaxed, and scaling its cell"}, "values": {"unscreened_plasma_energy_of_free_electrons_eV": 3.31, "least_unscreened_plasma_energy_over_polarisations_eV": 2.81, "polarisation_of_plasmon_and_onset": "along c", "lowest_plasmon_eV": 12.02, "interband_onset_eV": null, "reflectance_percent": {"450 nm": 57, "550 nm": 60, "633 nm": 59, "650 nm": 59}, "permittivity_at_633_nm": {"ε1": -4.6, "ε2": 20}, "interband_ε2": {"0.5 eV": 57, "0.75 eV": 51, "1 eV": 43, "1.25 eV": 42, "1.5 eV": 27, "2 eV": 19, "3 eV": 9.2, "5 eV": 4.7}, "plasmonic_quality_−ε1/ε2_at_633_nm": 0.23, "colour_CIELAB": {"L*": 82, "a*": -2, "b*": 3, "C*": 3}, "sunlight_absorbed_by_an_opaque_piece_percent": 38, "daylight_through_a_10_nm_film_percent": 24, "width_of_hyperbolic_range_eV": 0.0, "absorption_of_a_small_sphere_in_water_um2_per_um3": {"400 to 700 nm": 19, "700 to 1350 nm": 4.5}, "mean_interband_ε2_from_800_to_2500_nm": 44}, "ground_state": {"method": "r²SCAN", "program": "dft", "energy_above_hull_meV_per_atom": 3, "magnetic_order": "none"}, "notes_on_the_results": {"notes": ["The free electrons' plasma energy is 3.31 eV (2.8 across c and 4.1 along c). The plasmon is given for light polarised along c, where the crystal conducts best. That polarisation's ε₁ first rises through zero at 0.94 eV, but with an ε₂ of 62 that is too damped to count as a plasmon. The lowest zero that is sharp, or has little loss, is the plasmon at 12.02 eV.", "For light polarised along c, the ε₂ of the transitions between bands is already over 1 at 0.3 eV, the lowest energy that is looked at, so no onset is given. A clear window, in which it stays under 1 just above the plasmon, is looked for only where the plasmon lies under 5 eV.", "At 633 nm, by axis, ε is 1.7 + 20i across c and −17 + 19i along c. Depending on the polarisation, it reflects 52% across c and 73% along c, a contrast of 21 points.", "The absorption of a small sphere of it in water has no strong, clear peak between 0.5 and 5 eV, but rises to 65 μm² per μm³ by 5 eV. The sphere's plasmon needs ε₁ near −3.5 and a small ε₂.", "From 6.35 eV to 7.01 eV, ε₁ is negative for one polarisation and positive for another, and that is the widest of several such stretches. But to count as hyperbolic it has to be larger in size than ε₂ in both, and no such range is 0.05 eV wide. Within that stretch it comes nearest at 6.89 eV, where ε is 0.32 + 4.0i across c and −0.33 + 4.1i along c."]}, "run_times": {"this_property": ["r²SCAN single point with independent-particle optics (12 atoms, 256 k-points, 209 bands, k·p interpolation between the k-points): 4.5 min on 4 vCPUs (Intel Xeon)."]}}